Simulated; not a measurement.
{"formula": "TeSe2", "space_group": "C2", "property": "spin–orbit splittings at the band edges", "method": {"name": "r²SCAN with spin–orbit coupling", "program": "dft", "known_error": "In our tests on 11 semiconductors with no atom heavier than tellurium, r²SCAN's split-off energies were typically 5% under the measured ones (in Carrier and Wei, arXiv:cond-mat/0403409), while its gaps are usually too narrow, and its spin splittings have had only one test against measurement (Sakano et al., arXiv:1205.3005)."}, "notes": ["The bands, and so the gap, were made self-consistent with spin–orbit coupling, with no atom moved.", "The ground state's gap with the coupling is from another run, whose band edges were sought in another way.", "Coordinates of k are in the reciprocal axes of the conventional cell.", "The remaining notes are on the crystal's structure and ground state.", "Without spin–orbit coupling, a narrow gap in r²SCAN+rVV10 of a compound of Sb, Te, Hg or Tl can be too wide as well as too narrow."], "values": {"r²SCAN_gap_without_the_coupling_eV": 0.77, "r²SCAN_gap_with_the_coupling_eV": 0.68, "valence_top_at": "near k = (0.97, 0.29, −0.44)", "conduction_bottom_at": "near k = (1, 0.32, −0.49)", "valence_spin_splitting_meV": 200, "conduction_spin_splitting_meV": 13}, "structure": {"cell": {"a": 7.6, "b": 4.257, "c": 5.345, "beta": 91.11}, "sites": [["Te", "2a", 0, 0, 0], ["Se", "4c", 0.1157, 0.6172, 0.6599]], "relaxed_in": "r²SCAN+rVV10", "starting_structure": "a calculated one from the Materials Project"}, "ground_state": {"method": "r²SCAN+rVV10", "program": "dft", "energy_above_hull_meV_per_atom": 0, "magnetic_order": "none"}, "notes_on_the_results": {"notes": ["Without the coupling, neither edge is a threefold level that lies clear of the other bands, so no split-off energy is given.", "Spins at the valence edge: the band's two branches lie 203 meV apart. The edge is a valley away from the k-points at which time reversal makes them meet, so it has no linear coefficient. Of such points the band comes nearest to the edge at the zone-boundary point k = (1, 0, −0.5), 154 meV lower, near which its branches part by 2αk, with α of 0.21 eV Å roughly along [1 0 −3] and next to nothing across it.", "Spins at the conduction edge: the band's two branches lie 13 meV apart. The edge is a valley away from the k-points at which time reversal makes them meet, so it has no linear coefficient. Of such points the band comes nearest to the edge at the zone-boundary point k = (0, 0, 0.5), 191 meV higher, near which its branches part by 2αk, with α of 0.95 eV Å along [1 0 0], 0.35 along [0 0 1], and 0.20 at right angles to both."]}, "run_times": {"this_property": ["r²SCAN single point, 2 runs (3 atoms): 6 s (120 k-points) and 12 s (480 k-points) on 4 vCPUs (AMD EPYC).", "r²SCAN single point with band energies, 3 runs (3 atoms, 120 k-points): from 5 s (bands at 8 k-points) to 11 s (bands at 192 k-points) on 4 vCPUs (AMD EPYC), summing to 24 s.", "r²SCAN+SOC single point with band energies (3 atoms, 120 k-points, with a search for the band edges over many further k-points): 22 s on 4 vCPUs (AMD EPYC).", "Together these used 4.3 vCPU-minutes."]}}